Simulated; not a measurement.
{"formula": "Cd2ZnAsI3", "space_group": "Pm", "property": "orbital make-up of the electronic states", "method": {"name": "r²SCAN+rVV10, with Löwdin's projections of the states", "program": "our DFT code", "known_error": "In our tests on 61 crystals, our DFT code and VASP agreed within 0.05 eV on a centre and 1 point on a share nine times in ten, but another choice of orbitals often changes a share by 10 to 60% of itself, and typically moves a centre by 0.1 eV, or by 0.3 for an early metal's d and 0.7 for a metal's p."}, "notes": ["Our DFT code projects the states on free atoms' orbitals, made orthogonal by Löwdin's method, and our own script averages over energy, so counts and shares are approximate.", "A shell's centre is the mean energy of the middle 80% of its filled states, over all its element's atoms, and its marks are the means around their 10% and 90% points. Its count includes its share of the bonds, so a formally empty shell has one too.", "In our tests against measurement (in arXiv:1505.05245 and arXiv:2007.11150), r²SCAN put the d states of Zn and Cd 1.6 to 3.2 eV too high.", "Energies are from the valence-band top, and states are counted down to −17 eV. A shell may have gaps between its marks, so its centre is a mean and needn't be a level. Weight in a distant band can pull a mark far out, and the centre too.", "The shares of the highest filled and the lowest empty state are means over any states that are degenerate with them. Those within 0.3 eV can differ, since a flatter band nearby can outweigh that state.", "These states are calculated without spin–orbit coupling, which would split I 5p.", "The remaining notes are on the crystal's structure and ground state.", "The gap in r²SCAN+rVV10 is typically 20 to 30% too narrow, by our tests."], "caution": "Some of these results are doubtful; see the notes after them.", "structure": {"cell": {"a": 7.144, "b": 4.454, "c": 7.758, "beta": 90.48}, "sites": [["Cd", "1a", 0, 0, 0], ["Cd", "1b", 0.0303, 0.5, 0.5796], ["Zn", "1a", 0.4702, 0, 0.7451], ["As", "1a", 0.1421, 0, 0.7009], ["I", "1a", 0.6106, 0, 0.0574], ["I", "1b", 0.1325, 0.5, 0.2112], ["I", "1b", 0.6151, 0.5, 0.5709]], "relaxed_in": "r²SCAN+rVV10", "starting_structure": "a calculated one, made by putting other elements into a structure from the Materials Project or the Crystallography Open Database and relaxing it with the learned potential PET-OMat"}, "values": {"filled_shells": {"Cd 4d": {"electrons_per_atom": 10.0, "centre_eV": -8.38, "lower_mark_eV": -8.6, "upper_mark_eV": -8.0}, "Zn 3d": {"electrons_per_atom": 10.0, "centre_eV": -6.91, "lower_mark_eV": -7.0, "upper_mark_eV": -6.8}, "As 4s": {"electrons_per_atom": 1.8, "centre_eV": -10.26, "lower_mark_eV": -10.9, "upper_mark_eV": -5.9}, "As 4p": {"electrons_per_atom": 4.6, "centre_eV": -1.71, "lower_mark_eV": -5.0, "upper_mark_eV": -0.6}, "I 5p": {"electrons_per_atom": 5.6, "centre_eV": -2.65, "lower_mark_eV": -4.5, "upper_mark_eV": -1.3}}, "shares_within_0.3_eV_of_the_valence_band_top_percent": {"As 4p": 81, "I 5p": 9, "Cd 4d": 4, "Zn 3d": 1, "the rest": 5}, "shares_within_0.3_eV_of_the_conduction_band_bottom_percent": {"As 4s": 13, "I 5p": 12, "As 4p": 3, "the rest": 71}, "shares_of_the_highest_filled_state_percent": {"As 4p": 82, "I 5p": 9, "Cd 4d": 4, "Zn 3d": 1, "the rest": 4}, "shares_of_the_lowest_empty_state_percent": {"As 4s": 15, "I 5p": 8, "As 4p": 1, "the rest": 76}}, "ground_state": {"method": "r²SCAN+rVV10", "program": "our DFT code", "energy_above_hull_meV_per_atom": 33, "magnetic_order": "none"}, "repeats": [{"of": "the analysis of the shells", "report": ["Our own script projected VASP's r²SCAN+rVV10 states of our DFT code's structure on free atoms' orbitals, made orthogonal by Löwdin's method, so counts and shares are approximate.", "Filled states per atom, of the shells that this analysis covers, with their centre, and in brackets their mean energies around the 10% and the 90% mark: Cd 4d, 10.0 electrons at −8.33 eV (−8.53 to −7.97); Zn 3d, 10.0 electrons at −6.93 eV (−7.04 to −6.83); As 4s, 1.8 electrons at −10.29 eV (−10.93 to −5.99); As 4p, 4.6 electrons at −1.72 eV (−5.04 to −0.56); I 5p, 5.6 electrons at −2.65 eV (−4.50 to −1.34).", "Energies are from the valence-band top, and states are counted down to −17 eV. A shell may have gaps between its marks, and a little weight in a distant band can pull either one far out."]}, {"of": "the analysis of the band edges", "report": ["Our own script projected VASP's r²SCAN+rVV10 states of our DFT code's structure on free atoms' orbitals, made orthogonal by Löwdin's method, so counts and shares are approximate.", "States within 0.3 eV of the valence-band top: 81% As 4p, 9% I 5p, 4% Cd 4d, 1% Zn 3d and 5% in other orbitals. The highest filled state itself is 82% As 4p, 9% I 5p, 5% Cd 4d, 1% Zn 3d and 3% in other orbitals.", "States within 0.3 eV of the conduction-band bottom: 13% As 4s, 12% I 5p, 3% As 4p and 72% in other orbitals. The lowest empty state itself is 14% As 4s, 8% I 5p, 1% As 4p and 76% in other orbitals.", "The analysis covers only Cd 4d, Zn 3d, As 4s, As 4p and I 5p, so any other shell, such as the s of Cd and Zn, counts among the other orbitals, however large its part."]}], "notes_on_the_results": {"notes": ["The rest of the states lies in shells that aren't named, such as most elements' outer s, or in no orbital, as between the atoms. At the conduction-band bottom it is so large that the named shells are a poor description. Most metals' empty p shells aren't projected on, so their neighbours' counts and shares take in part of that weight."]}, "run_times": {"this_property": ["Our DFT code, r²SCAN+rVV10 single point with density of states (7 atoms, 96 k-points, 728-point k-mesh for the density of states): 56 s on 16 vCPUs (Intel Xeon)."]}}